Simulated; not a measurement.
{"formula": "BaGa2GeO6", "space_group": "C2/c", "property": "electric field gradients and quadrupole couplings", "method": {"name": "r²SCAN", "program": "dft", "known_error": "In our tests on 74 crystals, 83 quadrupole couplings of various elements lay typically 10% from the measured ones, and within 25% four times in five, though small ones can be far off."}, "notes": ["The gradients are for atoms at rest. Vzz is the tensor's principal value of largest size. A coupling is the size of eQVzz/h, for the isotope's tabulated quadrupole moment Q (Stone, IAEA, INDC(NDS)-0833, 2021). A site's number counts its element's sites in the structure's order.", "The remaining notes are on the crystal's structure and ground state.", "The gap in r²SCAN is typically 20 to 30% too narrow, by our tests."], "caution": "Some of these results are doubtful; see the notes after them.", "values": {"sites": {"Ba": {"Vzz_1e21_V_per_m2": -17.2, "asymmetry": 0.81, "isotope": "137Ba", "quadrupole_coupling_size_MHz": 98.0, "highest_NQR_line_MHz": 54.0}, "Ga": {"Vzz_1e21_V_per_m2": -7.83, "asymmetry": 0.98, "isotope": "69Ga", "quadrupole_coupling_size_MHz": 32.4, "highest_NQR_line_MHz": 18.6}, "Ge": {"Vzz_1e21_V_per_m2": -2.68, "asymmetry": 0.81, "isotope": "73Ge", "quadrupole_coupling_size_MHz": 12.7, "highest_NQR_line_MHz": 2.0}, "O1": {"Vzz_1e21_V_per_m2": 10.0, "asymmetry": 0.23, "isotope": "17O", "quadrupole_coupling_size_MHz": 6.22, "highest_NQR_line_MHz": 1.85}, "O2": {"Vzz_1e21_V_per_m2": 10.9, "asymmetry": 0.29, "isotope": "17O", "quadrupole_coupling_size_MHz": 6.72, "highest_NQR_line_MHz": 1.98}, "O3": {"Vzz_1e21_V_per_m2": 11.0, "asymmetry": 0.45, "isotope": "17O", "quadrupole_coupling_size_MHz": 6.79, "highest_NQR_line_MHz": 1.96}}}, "structure": {"cell": {"a": 11.437, "b": 9.546, "c": 6.595, "beta": 122.06}, "sites": [["Ba", "4e", 0, 0.1972, 0.25], ["Ga", "8f", 0.2046, 0.4414, 0.1339], ["Ge", "4e", 0, 0.8153, 0.25], ["O", "8f", 0.104, 0.0813, 0.6888], ["O", "8f", 0.1092, 0.2759, 0.0106], ["O", "8f", 0.1722, 0.445, 0.3846]], "relaxed_in": "r²SCAN", "starting_structure": "a calculated one from the Alexandria database"}, "ground_state": {"method": "r²SCAN", "program": "dft", "energy_above_hull_meV_per_atom": 102, "magnetic_order": "none"}, "notes_on_the_results": {"notes": ["By Löwdin's projections, Ga's p orbital along the axis of Vzz holds 0.44 electrons, and the two across it 0.40 each on average. These counts move charge from anions to cations, so they compare only between sites with like neighbours, and to about 0.03 electron. In our tests an imbalance of under 0.2 electron followed the gradient poorly.", "Where the asymmetry is near 1, Vzz's sign and axis say little."]}, "run_times": {"this_property": ["r²SCAN single point with electric field gradients (20 atoms, 120 k-points): 10 s on 16 vCPUs (AMD EPYC).", "r²SCAN single point (20 atoms, 120 k-points): 14 s on 16 vCPUs (AMD EPYC).", "Together these used 6.4 vCPU-minutes."]}}